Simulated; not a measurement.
{"formula": "Mg2CuIn2", "space_group": "Ibam", "property": "electric field gradients and quadrupole couplings", "method": {"name": "r²SCAN", "program": "dft", "known_error": "In our tests on 74 crystals, 83 quadrupole couplings of various elements lay typically 10% from the measured ones, and within 25% four times in five, though small ones can be far off."}, "notes": ["The gradients are for atoms at rest. Vzz is the tensor's principal value of largest size. A coupling is the size of eQVzz/h, for the isotope's tabulated quadrupole moment Q (Stone, IAEA, INDC(NDS)-0833, 2021).", "Spin–orbit coupling is left out, which can move the gradients at and beside In. In our tests it moved some heavy elements' by next to nothing, and Bi's in Bi₂Se₃ by over half."], "caution": "Some of these results are doubtful; see the notes after them.", "structure": {"cell": {"a": 6.258, "b": 12.204, "c": 5.514}, "sites": [["Mg", "8j", 0.1685, 0.4115, 0], ["Cu", "4a", 0, 0, 0.25], ["In", "8j", 0.1766, 0.169, 0]], "relaxed_in": "r²SCAN", "starting_structure": "a calculated one from the Alexandria database"}, "values": {"sites": {"Mg": {"Vzz_1e21_V_per_m2": -0.6, "asymmetry": 0.77, "isotope": "25Mg", "quadrupole_coupling_size_MHz": 2.87, "highest_NQR_line_MHz": 0.788}, "Cu": {"Vzz_1e21_V_per_m2": 2.34, "asymmetry": 0.9, "Vzz_axis": "along a", "isotope": "63Cu", "quadrupole_coupling_size_MHz": 12.5, "highest_NQR_line_MHz": 7.02}, "In": {"Vzz_1e21_V_per_m2": -9.81, "asymmetry": 0.92, "isotope": "115In", "quadrupole_coupling_size_MHz": 183, "highest_NQR_line_MHz": 28.3}}}, "ground_state": {"method": "r²SCAN", "program": "dft", "energy_above_hull_meV_per_atom": 83, "magnetic_order": "none"}, "notes_on_the_results": {"notes": ["By Löwdin's projections, Cu's d orbitals hold 9.79 electrons, and dxy + dx²−y² − (dxz + dyz)/2 − dz² is −0.02, with z along the axis of Vzz. These counts move charge from anions to cations, so they compare only between sites with like neighbours, and to about 0.03 electron. A positive imbalance makes Vzz more positive, but uneven p orbitals, which aren't counted, often outweigh it.", "At Mg and In, a coarser mesh of k-points may change the gradient by up to a quarter, or by 0.04 × 10²¹ V/m² where it is small.", "Where the asymmetry is near 1, Vzz's sign and axis say little."]}, "run_times": {"this_property": ["r²SCAN single point with electric field gradients, 2 runs (10 atoms): 10 s (864 k-points) and 28 s (2,000 k-points) on 16 vCPUs (AMD EPYC).", "r²SCAN single point (10 atoms, 432 k-points): 35 s on 4 vCPUs (AMD EPYC).", "Together these used 12 vCPU-minutes."]}}